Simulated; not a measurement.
{"formula": "Ag3TiS4", "space_group": "P-43m", "property": "phonon spectrum", "method": {"name": "harmonic phonons by finite displacements in r²SCAN+rVV10", "program": "Our DFT code for the forces and phonopy 4.13 for the interpolation, with our own scripts for the force constants and sums", "known_error": "In our tests of r²SCAN, 11 of 136 crystals with a measured structure had an imaginary mode, and in 7 crystals whose lowest mode was at 20i to 73i cm⁻¹, VASP's lay within 9 cm⁻¹ of it."}, "notes": ["The force constants are from frozen waves at 4 distinct wavevectors, on a superlattice that is at least 11 Å across. The softest waves were calculated again with more k-points.", "The electrons are smeared by 0.15 eV, which weakens any anomaly that comes from the Fermi surface.", "The zone's boundary is listed only where a wave doubles the cell.", "In a metal an imaginary mode can depend on the functional: in our test on a compound without moments, one of about 70i cm⁻¹ in r²SCAN was a real 75 in PBEsol.", "The k-points can move a metal's low modes far: in our tests a denser mesh raised one by half in one metal, and made a large imaginary one real in another.", "The dispersion's lines are in the reciprocal axes of the conventional cell, and run from Γ up to the wave that doubles the primitive cell. A point with * is interpolated, which is least sure for the lowest branches, and can make a real mode imaginary.", "A negative frequency is an imaginary one."], "caution": "Some of these results are doubtful; see the notes after them.", "values": {"has_imaginary_modes": true, "most_imaginary_frequency_cm-1": -10, "most_imaginary_at": "M", "highest_frequency_cm-1": 410, "optical_frequencies_at_gamma_cm-1": [32, 32, 32, 103, 103, 103, 153, 153, 153, 224, 224, 224, 260, 260, 260, 263, 263, 356, 409, 409, 409], "frequencies_at_zone_boundary_cm-1": {"M": [-10, 17, 17, 30, 65, 65, 98, 107, 130, 147, 147, 157, 203, 207, 207, 258, 261, 261, 262, 273, 348, 406, 406, 410], "R": [-8, -8, -8, 66, 66, 66, 97, 97, 143, 151, 151, 151, 206, 206, 206, 262, 262, 268, 268, 268, 346, 403, 403, 403], "X": [-8, 20, 20, 32, 32, 66, 103, 103, 115, 145, 155, 155, 212, 212, 212, 250, 260, 260, 268, 268, 352, 410, 410, 410]}, "dispersion_cm-1": {"(ζ, 0, 0)": {"ζ = 0": [0, 0, 0, 32, 32, 32, 103, 103, 103, 153, 153, 153, 224, 224, 224, 260, 260, 260, 263, 263, 356, 409, 409, 409], "ζ = 1/8*": [7, 7, 25, 29, 32, 32, 103, 103, 104, 153, 154, 154, 222, 222, 223, 258, 262, 262, 263, 263, 355, 409, 409, 409], "ζ = 1/4*": [14, 14, 22, 32, 32, 46, 103, 103, 107, 151, 154, 154, 218, 218, 218, 254, 262, 262, 265, 265, 354, 409, 409, 409], "ζ = 3/8*": [10, 18, 18, 32, 32, 61, 103, 103, 112, 148, 155, 155, 214, 214, 214, 251, 260, 261, 267, 267, 352, 410, 410, 410], "ζ = 1/2": [-8, 20, 20, 32, 32, 66, 103, 103, 115, 145, 155, 155, 212, 212, 212, 250, 260, 260, 268, 268, 352, 410, 410, 410]}, "(ζ, ζ, 0)": {"ζ = 0": [0, 0, 0, 32, 32, 32, 103, 103, 103, 153, 153, 153, 224, 224, 224, 260, 260, 260, 263, 263, 356, 409, 409, 409], "ζ = 1/8*": [10, 21, 28, 29, 31, 32, 103, 103, 105, 153, 153, 154, 220, 220, 221, 259, 259, 263, 263, 264, 354, 409, 409, 409], "ζ = 1/4*": [17, 18, 28, 28, 44, 51, 102, 104, 112, 151, 152, 155, 212, 213, 214, 258, 258, 262, 264, 268, 352, 408, 409, 410], "ζ = 3/8*": [-6, 18, 23, 29, 59, 62, 100, 106, 123, 149, 150, 156, 205, 208, 209, 258, 259, 261, 263, 272, 349, 407, 408, 410], "ζ = 1/2": [-10, 17, 17, 30, 65, 65, 98, 107, 130, 147, 147, 157, 203, 207, 207, 258, 261, 261, 262, 273, 348, 406, 406, 410]}, "(ζ, ζ, ζ)": {"ζ = 0": [0, 0, 0, 32, 32, 32, 103, 103, 103, 153, 153, 153, 224, 224, 224, 260, 260, 260, 263, 263, 356, 409, 409, 409], "ζ = 1/8*": [21, 21, 28, 32, 32, 32, 103, 103, 107, 153, 153, 154, 218, 218, 220, 260, 260, 261, 264, 264, 354, 409, 409, 410], "ζ = 1/4*": [17, 20, 20, 46, 46, 54, 102, 102, 118, 152, 152, 154, 209, 209, 211, 259, 259, 263, 266, 266, 350, 407, 407, 409], "ζ = 3/8*": [-4, 7, 7, 60, 60, 64, 100, 100, 134, 151, 151, 153, 206, 206, 207, 261, 261, 267, 268, 268, 347, 405, 405, 405], "ζ = 1/2": [-8, -8, -8, 66, 66, 66, 97, 97, 143, 151, 151, 151, 206, 206, 206, 262, 262, 268, 268, 268, 346, 403, 403, 403]}}, "density_of_states": {"bin_width_cm-1": 25, "percent_of_modes": [9, 8, 6, 1, 10, 5, 9, 0, 12, 0, 21, 0, 0, 2, 2, 0, 12], "percent_imaginary": 2.3}, "mean_frequency_cm-1": null, "zero_point_energy_meV_per_atom": null, "vibrational_entropy_J_per_K_mol_atoms": null, "isochoric_heat_capacity_J_per_K_mol_atoms": null}, "structure": {"cell": {"a": 5.97}, "sites": [["Ag", "3c", 0, 0.5, 0.5], ["Ti", "1b", 0.5, 0.5, 0.5], ["S", "4e", 0.2781, 0.2781, 0.2781]], "relaxed_in": "r²SCAN+rVV10", "starting_structure": "a calculated one from the Alexandria database"}, "ground_state": {"method": "r²SCAN+rVV10", "program": "our DFT code", "energy_above_hull_meV_per_atom": 116, "magnetic_order": "none"}, "notes_on_the_results": {"notes": ["There are imaginary modes at 3 of the 4 wavevectors that were calculated. The lowest calculated mode is 10i cm⁻¹ at M. It has 86% of its kinetic energy on Ag and 14% on S. Ag moves furthest. So the crystal, as calculated, would probably distort at 0 K, unless zero-point motion prevents it. Heat can make such a structure stable, which harmonic phonons can't show.", "The sums over the modes don't count as values, since they need every mode to be real. With every imaginary mode, which is 2.3% of all, taken as a real one of the same size, the sums over the zone give a mean frequency of 187 cm⁻¹, a zero-point energy of 34.8 meV per atom, and at 298 K an entropy of 38.1 and a heat capacity of 22.8 J/(K·mol of atoms). The lowest gap in the spectrum runs from 67 to 97 cm⁻¹."]}, "run_times": {"this_property": ["Our DFT code, r²SCAN+rVV10 single point, 2 runs (8 atoms): 22 s (432 k-points) and 39 s (1,024 k-points) on 4 vCPUs (AMD EPYC).", "Our DFT code, r²SCAN+rVV10 single point, 26 runs: from 23 s (8 atoms, 432 k-points) to 90 s (16 atoms, 512 k-points) on 16 vCPUs, summing to 24 min.", "phonopy, phonon spectrum and thermal properties from given force constants (8 atoms): 2 s on 4 vCPUs (Intel Xeon).", "phonopy, phonon density of states from given force constants (8 atoms): 2 s on 4 vCPUs (Intel Xeon).", "phonopy, phonon dispersion from given force constants (8 atoms): 2 s on 4 vCPUs (Intel Xeon).", "Together these used 6.5 vCPU-hours."]}}